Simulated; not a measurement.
{"formula": "Cd3O2S", "space_group": "Cc", "property": "point defect", "of": {"defect": "interstitial S"}, "method": {"name": "r²SCAN supercell at one k-point, searched from several starting structures in PBEsol, corrected for its size, and set against HSE06's band edges", "program": "VASP 6.6.1, with our DFT code for the band edges and the permittivity, and pydefect 0.10.1 for the correction"}, "notes": ["Charges from +4 to −2 were calculated, in a supercell of 48 atoms whose images lie 9.9 Å apart. There, at one mean-value k-point, away from Γ, VASP relaxed 31 defect structures with PBEsol, and then, with r²SCAN, the best at each charge that the defect held. A relaxation stops, often at its first step in the second functional, once it is predicted to gain under 4 meV more in the first or 8 meV in the second, and that gain is counted. One that runs out of steps may have up to 50 meV left. The size correction (after Kumagai and Oba) uses a static permittivity of 10.9 to 11.1 by axis, from our DFT code's perturbation theory with r²SCAN. That functional gives this crystal a direct gap of only 0.42 eV, so the permittivity is a rough one, from a coarse k-mesh that avoids the points of high symmetry.", "Each charge's spin was chosen at a k-point that splits degenerate levels, and in PBEsol unless another came close there, so a higher one may be the true one. Only its likeliest places were calculated, so a lower one may have been missed. Only the nearest neighbours are listed, so longer bonds may be left out.", "The remaining notes are on the crystal's structure and ground state.", "The gap of an oxide of Zn, Cd, In or tetravalent Sn in r²SCAN is often half the real one."], "caution": "Some of these results are doubtful; see the notes after them.", "values": {"stable_charges": null, "transition_levels": null, "formation_energy_with_fermi_level_at_valence_band_top_eV": null, "formation_energy_with_fermi_level_in_mid_gap_eV": null}, "structure": {"cell": {"a": 6.493, "b": 11.371, "c": 6.449, "beta": 108.76}, "sites": [["Cd", "4a", 0, 0.0804, 0], ["Cd", "4a", 0.0561, 0.2263, 0.5059], ["Cd", "4a", 0.0568, 0.3956, 0.0427], ["O", "4a", 0.4116, 0.2587, 0.6427], ["O", "4a", 0.4101, 0.4185, 0.1387], ["S", "4a", 0.4112, 0.0903, 0.1324]], "relaxed_in": "r²SCAN", "starting_structure": "a calculated one from the Alexandria database"}, "ground_state": {"method": "r²SCAN", "program": "our DFT code", "energy_above_hull_meV_per_atom": 88, "magnetic_order": "none"}, "notes_on_the_results": {"notes": ["The band edges are HSE06's, by our DFT code, 1.1 eV apart. Aligned by the mean electrostatic potential, HSE06's valence-band top lies 0.50 eV below r²SCAN's, and its conduction-band bottom 0.24 eV above r²SCAN's, whose gap is 0.41 eV with the supercell's settings. Unless it is said below, a deep level stays put while those edges move, so its depth changes by that edge's shift.", "The defect's levels aren't settled, since at a charge of +4 the whole cell rearranged. Started from the same rearrangement, the perfect supercell gains nothing that matters in PBEsol, so the rearrangement is the defect's own, and reaches too far for this cell.", "The study goes on without counting those runs of the defect, so none of the numbers below is settled. As the Fermi level rises through the gap, the defect's charge goes from +3 to +2, then 0. (+3/+2) lies 0.01 eV above the valence-band top and 1.13 eV below the conduction-band bottom. (+2/0) lies 0.87 eV above the valence-band top and 0.27 eV below the conduction-band bottom. It takes more than one electron at once (negative U), and there the charge +1 lies 0.22 eV higher by a hydrogen-like estimate.", "At a charge of 0, it has 1 O at 1.62 Å, and one O atom has moved 1.6 Å away from it. At a charge of +2, it has 1 O at 1.58 Å and 1 S at 2.11 Å, and one Cd atom has moved 1.3 Å away from it. At a charge of +3, with one unpaired electron and 64% of the atoms' spin on one S and one O, it has 1 O at 1.53 Å and 1 S at 2.02 Å, and one Cd atom has moved 1.4 Å away from it.", "Formation energy, not settled: 1.53 eV with the Fermi level in mid-gap (0.38 eV at the valence-band top and 2.13 eV at the conduction-band bottom), under the conditions of growth that favour the defect most, with a chemical potential, counted from the element at 0 K, of −1.01 eV for S, in equilibrium with solid CdO from the Materials Project, solid CdS from the Materials Project and solid Cd₃O₂(SO₄) from OQMD. Under the conditions that favour it least, it costs 0.61 eV more. These energies put the crystal 88 meV per atom above its competing phases of other formulas, so it is taken as level with them, which narrows the chemical potentials' range or fixes them.", "At a charge of +4 at least one starting structure didn't settle, or rearranged the whole cell, and is left out. That near the valence-band top, and at so high a charge, (+3/+2) may not lie in the gap at all, given the error of the correction for the cell's size.", "These further numbers aren't settled. Another state at a charge of +4 isn't counted, since the whole cell rearranged. If it is counted, then by r²SCAN's own states, at +4, +3, +2, +1 and 0, (+4/+2) lies 0.51 eV below the conduction-band bottom. The formation energy in mid-gap is then 1.42 eV, under the conditions of growth that favour the defect most."], "on_the_method": {"known_error": "This sort of defect wasn't checked systematically, but donors' levels deeper than 0.1 eV were 0.4 eV from measured ones on average, and anion vacancies' 0.6 eV; formation energies were 0.5 eV off for Schottky and Frenkel pairs, nearly all in halides, and a like calculation of neutral oxygen vacancies was 0.8 eV off."}}, "run_times": {"this_property": ["Our DFT code, r²SCAN single point (12 atoms, 36 k-points): 7 s on 4 vCPUs (AMD EPYC 9R45).", "Our DFT code, HSE06 single point (12 atoms, 80 k-points): 84 s on 16 vCPUs (Intel Xeon).", "Our DFT code, r²SCAN single point with band energies (12 atoms, 100 k-points, bands at 4 k-points): 21 s on 4 vCPUs (Intel Xeon 6975P-C).", "Our DFT code, r²SCAN DFPT permittivity and Born charges with their ground state (12 atoms, 36 k-points): 15 min on 4 vCPUs (Intel Xeon Platinum 8488C).", "Our DFT code, r²SCAN DFPT Γ-point phonons with their ground state (12 atoms, 36 k-points): 75 min on 4 vCPUs (Intel Xeon 6975P-C).", "pydefect, finite-size charge corrections, 28 runs: 2 to 4 s each on 4 vCPUs, summing to 73 s.", "Its runs, timed or not, include those on the perfect crystal, and any on an element, but not those behind its hull of competing phases."]}}